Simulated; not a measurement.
{"formula": "Ba(OH)I", "space_group": "Pnma", "property": "point defect", "of": {"defect": "F on O's site"}, "method": {"name": "HSE06 supercell at one k-point, with the atoms held where r²SCAN+rVV10 left them after a search in PBEsol, and corrected for its size", "program": "VASP 6.6.1, with our DFT code for the band gap and the permittivities, and pydefect 0.10.1 for the correction"}, "notes": ["Charges from +1 to −1 were calculated, in a supercell of 64 atoms whose images lie 12.0 Å apart. There, at one mean-value k-point, away from Γ, VASP relaxed eleven defect structures with PBEsol, and then, with r²SCAN+rVV10, the best at each charge that the defect held. A relaxation stops, often at its first step in the second functional, once it is predicted to gain under 4 meV more in the first or 8 meV in the second, and that gain is counted. One that runs out of steps may have up to 50 meV left. The size correction (after Kumagai and Oba) uses a static permittivity of 7.2 to 9.9 by axis.", "Only the nearest neighbours are listed, so longer bonds may be left out.", "The remaining notes are on the crystal's structure and ground state.", "The gap in r²SCAN+rVV10 is typically 20 to 30% too narrow, by our tests.", "With spin–orbit coupling a gap in r²SCAN+rVV10 is usually too narrow, so it needn't be nearer the real one than the gap without."], "caution": "Some of these results are doubtful; see the notes after them.", "structure": {"cell": {"a": 7.981, "b": 4.481, "c": 11.002}, "sites": [["Ba", "4c", 0.1884, 0.25, 0.0813], ["O", "4c", 0.3676, 0.25, 0.4646], ["H", "4c", 0.285, 0.25, 0.4005], ["I", "4c", 0.4695, 0.25, 0.8195]], "relaxed_in": "r²SCAN+rVV10", "starting_structure": "a calculated one from the Materials Project"}, "values": {"host_band_gap_eV": 5.27, "stable_charges": [1, -1], "transition_levels": [{"charges": "+1/-1", "above_valence_band_eV": 3.1, "below_conduction_band_eV": 2.17}]}, "ground_state": {"method": "r²SCAN+rVV10", "program": "our DFT code", "energy_above_hull_meV_per_atom": 0, "magnetic_order": "none"}, "notes_on_the_results": {"notes": ["VASP then ran HSE06 on three of the defect's structures and on the perfect cell, with the atoms held. Those are the states that were stable in r²SCAN or might become so, and the hybrid hasn't tested any other charge. The valence-band top is the perfect cell's highest level, moved by r²SCAN's step from its k-point to the true top, and the gap of 5.3 eV is HSE06's by our DFT code. These values leave out spin–orbit coupling, which narrows the ground state's gap by 0.28 eV.", "As the Fermi level rises through the gap, the defect's charge goes from +1 to −1. (+1/−1) lies 3.10 eV above the valence-band top and 2.17 eV below the conduction-band bottom. It takes more than one electron at once (negative U), and there the charge 0 lies 0.49 eV higher.", "Counting from the valence-band top, the study from r²SCAN+rVV10's energies, in the same gap, has (+1/−1) at 3.02 eV.", "At a charge of +1, it has 1 H at 0.99 Å, where O had 1 H at 0.97 Å, and lies 0.4 Å off the site. At a charge of −1, it has 3 Ba at 2.46 to 2.56 Å, 1 H at 2.61 Å and 2 O at 2.99 Å, where O had 1 H at 0.97 Å, 3 Ba at 2.62 Å and 2 O at 3.18 Å, and lies 0.8 Å off the site, and one H atom has moved 1.3 Å away from the defect's site.", "HSE06 often makes so wide a gap too narrow, by a few tenths of an eV or, in the widest, by over 2 eV, so levels may lie further from one edge or both than is given, and one just inside the true gap may be missed."], "on_the_method": {"known_error": "Twenty donors' levels were 0.13 eV from measured ones on average, but the eight deeper than 0.1 eV were 0.3 off and the worst 1.2."}}, "run_times": {"this_property": ["Our DFT code, r²SCAN single point, 2 runs (16 atoms): 10 s (30 k-points) and 23 s (108 k-points) on 4 vCPUs (AMD EPYC).", "Our DFT code, r²SCAN single point with band energies (16 atoms, 30 k-points, bands at 66 k-points): 23 s on 16 vCPUs (Intel Xeon).", "Our DFT code, r²SCAN single point with band energies, 2 runs (16 atoms, 30 k-points): 13 s (bands at 6 k-points) and 14 s (bands at 9 k-points) on 4 vCPUs (AMD EPYC).", "Our DFT code, HSE06 single point with band energies (16 atoms, 20 k-points, bands at 2 k-points): 66 s on 16 vCPUs (AMD EPYC).", "Our DFT code, r²SCAN single point with band energies (16 atoms, 72 k-points, bands at 4 k-points): 18 s on 4 vCPUs (Intel Xeon).", "Our DFT code, r²SCAN DFPT Γ-point phonons, permittivity and Born charges with their ground state (16 atoms, 30 k-points, further k-points of its own for the field's response): 44 s on 16 vCPUs (AMD EPYC).", "pydefect, finite-size charge corrections, 12 runs: 2 to 3 s each on 4 vCPUs, summing to 33 s.", "Its runs, timed or not, include those on the perfect crystal, and the semilocal search for the defect's structures."]}}